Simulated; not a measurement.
{"formula": "LaCoSeO6", "space_group": "P312", "property": "surface energy and band edges", "of": {"face": "(1 1 -2 0)", "termination": "O, with O at 0.11 Å and O at 0.37 Å beneath it as cut"}, "method": {"name": "r²SCAN+U (U = 2.3 eV on Co) on a slab, with HSE06 for the band edges that are marked so", "program": "dft", "known_error": "In our tests on ten faces, ionisation energies were on average 0.4 eV off in HSE06 and 0.8 in r²SCAN, and up to 1.1 and 1.7 too low (MgO), and seven faces' affinities 0.3 and 0.4 eV off on average, and up to 0.9 and 1.2; the surface energy is untested. No slab in those tests had a U."}, "notes": ["The slab has no spin, so any moment that Co would take up at the face is left out.", "The band edges are the crystal's own, and leave out the face's states in the gap.", "The cut breaks 4.5 Co–O (1.90 Å), 4.5 La–O (2.43 Å) and 4.5 Se–O (1.80 Å) bonds per nm², for the two new faces together.", "With a U, the d or f electrons at a face may have several states, and no other was sought.", "The slab is bare and stoichiometric. A learned potential (PET-OMat) chose its cut and starting positions, from which r²SCAN+U relaxed it, with its middle held. A reconstruction may have been missed.", "The remaining notes are on the crystal's structure and ground state.", "In a compound of low-spin Fe, Co or Ni without moments, the gap in r²SCAN+U can be too wide as well as too narrow."], "caution": "Some of these results are doubtful; see the notes after them.", "values": {"surface_energy_J_per_m2": 1.32, "ionisation_energy_eV": 6.67, "electron_affinity_eV": 3.7, "ionisation_energy_hse06_eV": 7.48, "electron_affinity_hse06_eV": 3.16, "gap_at_face_eV": 2.11, "filled_surface_states_above_valence_top_eV": 0.41, "empty_surface_states_below_conduction_bottom_eV": 0.45, "tensile_surface_stress_averaged_over_directions_N_per_m": 0.0, "outer_atoms_move_out_from_slab_middle_A": {"O": -0.31}}, "structure": {"cell": {"a": 4.898, "c": 5.225}, "sites": [["La", "1a", 0, 0, 0], ["Co", "1d", "1/3", "2/3", 0.5], ["Se", "1f", "2/3", "1/3", 0.5], ["O", "6l", 0.383, 0.0144, 0.6968]], "relaxed_in": "r²SCAN+U (U = 2.3 eV on Co)", "starting_structure": "a guess, made by putting other elements into another crystal's structure, and relaxing or resizing it with learned potentials", "slab": {"atoms": 72, "thickness_A": 19.6, "surface_cell": {"a": 5.23, "b": 8.48, "gamma": 90.0}}}, "ground_state": {"method": "r²SCAN+U", "program": "dft", "energy_above_hull_meV_per_atom": 38, "magnetic_order": "none"}, "notes_on_the_results": {"notes": ["The band edges in HSE06 rest on its gap for the crystal, of 4.31 eV. If this gap lies between the filled and the empty d levels of Co, HSE06 may overstate it, since in pyrite it sets such levels over 1 eV farther apart than GW does (Zhang and Jiang, 2021, Front. Chem. 9, 747972)."]}, "run_times": {"this_property": ["The learned potential PET-OMat, first guess at the structure, which DFT may not use (9 atoms): 9 s on 4 vCPUs (Intel Xeon).", "The learned potential PET-OMat, screening and relaxations of candidate slabs, 4 runs (at most 128 atoms): from 83 s (1 face) to 6.5 min (13 faces) on 16 vCPUs (AMD EPYC), summing to 11 min.", "r²SCAN+U relaxation in a fixed cell, 6 runs (cell with vacuum): from 21 s (27 atoms, 16 k-points, 6 steps) to 1.9 min (81 atoms, 6 k-points, 9 steps) on 16 vCPUs (Intel Xeon), summing to 5.8 min.", "r²SCAN+U single point, 12 runs: from 22 s (45 atoms, 20 k-points, cell with vacuum) to 11 min (108 atoms, 48 k-points, cell with vacuum) on 16 vCPUs (Intel Xeon), summing to 24 min.", "r²SCAN+U single point, 9 runs: from 14 s (9 atoms, 126 k-points) to 52 s (27 atoms, 20 k-points, cell with vacuum) on 4 vCPUs (Intel Xeon), summing to 4.0 min.", "r²SCAN+U single point with band energies, 3 runs (cell with vacuum): from 46 s (45 atoms, 20 k-points, bands at 38 k-points) to 2.1 min (81 atoms, 9 k-points, bands at 16 k-points) on 16 vCPUs (Intel Xeon), summing to 4.9 min.", "r²SCAN+U single point with band energies, 2 runs (9 atoms, bands at 1 k-point): 6 s (96 k-points) and 6 s (81 k-points) on 4 vCPUs (Intel Xeon).", "HSE06 single point with band energies (9 atoms, 96 k-points, bands at 3 k-points): 21 s on 16 vCPUs (AMD EPYC).", "HSE06 single point, 3 runs (cell with vacuum): from 36 s (27 atoms, 9 k-points) to 73 s (45 atoms, 6 k-points) on 16 vCPUs (Intel Xeon), summing to 2.8 min.", "Together these used 13 vCPU-hours.", "These runs were for 5 cuts of its faces together."]}}